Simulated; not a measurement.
{"formula": "SrYNpO6", "space_group": "P-31c", "property": "relaxed structure and formation energy", "method": {"name": "r²SCAN", "program": "dft", "known_error": "On compounds of Pa to Cm in our tests, with or without rVV10, it missed over 50 measured formation enthalpies by 0.07 to 0.08 eV per atom and 147 volumes by 2.2% on average."}, "notes": ["A learned potential took the relaxation's first steps, and DFT finished it. No distortion of lower symmetry was looked for, except any that an order of spins or orbitals brings, so the crystal may be unstable against one.", "The values with spin–orbit coupling rest on a further run, with no atom moved. All the others leave it out. With Pa to Cm we haven't tested the coupling's effect on the formation energy against measurement, and it can differ much between functionals and between programs.", "The hull is built from a list of measured and predicted phases of these elements, in the same method. Most of those were relaxed by a learned potential and then loosely by DFT, which in a few left the potential's cell as it was.", "In our tests the cohesive energies of 22 transition metals missed by 0.4 eV per atom on average, and a compound carries its elements' errors in proportion.", "In our tests the cohesive energies of Th to Cm missed by up to 1 eV per atom.", "Our list of phases has no other structure of this formula, so none was compared.", "Neptunium has no stable isotope, so this crystal is radioactive.", "Where empty 5f levels set the gap, that in r²SCAN can be far narrower than a hybrid functional's, and we haven't tested it against measurement.", "With spin–orbit coupling a gap in r²SCAN is usually too narrow, so it needn't be nearer the real one than the gap without."], "values": {"formation_energy_eV_per_atom": -3.179, "energy_above_hull_meV_per_atom": 96, "cohesive_energy_eV_per_atom": 6.21, "band_gap_eV": 1.52, "gap_is_direct": false, "least_direct_gap_eV": 1.55, "density_g_per_cm3": 5.81, "volume_Å3_per_atom": 16.17, "magnetic_order": "none", "formation_energy_with_spin_orbit_eV_per_atom": -3.225, "band_gap_with_spin_orbit_eV": 1.2, "least_direct_gap_with_spin_orbit_eV": 1.23, "dimensions_of_bonding": 3, "is_polar": false, "nearest_neighbours_Å": {"Np–O": 2.01, "Y–O": 2.26, "Sr–O": 2.57}, "neighbours": {"Sr": "6 O at 2.57 Å [SrO₆ octahedron]", "Y": "6 O at 2.26 Å [YO₆ octahedron, angles 72 to 99°]", "Np": "6 O at 2.01 Å [NpO₆ octahedron, angles 82 to 94°]", "O": "1 Np at 2.01 Å, 1 Y at 2.26 Å and 1 Sr at 2.57 Å"}, "shortest_distances_of_other_pairs_Å": {"Y–Np": 3.35}, "lowest_mixture_of_other_formulas": [{"formula": "SrNpO4", "space_group": "Pbcm", "share_of_atoms": 0.444, "formation_energy_eV_per_atom": -3.276, "structure_is_by_analogy": true}, {"formula": "Y6NpO12", "space_group": "R-3", "share_of_atoms": 0.352, "formation_energy_eV_per_atom": -3.783, "structure_is_by_analogy": true}, {"formula": "Sr2NpO5", "space_group": "P2_1/c", "share_of_atoms": 0.148, "formation_energy_eV_per_atom": -3.284, "structure_is_by_analogy": true}, {"formula": "O2", "space_group": "C2/m", "share_of_atoms": 0.056, "formation_energy_eV_per_atom": -0.028, "structure_is_from": "the Materials Project"}], "energy_above_that_mixture_meV_per_atom": 96}, "structure": {"cell": {"a": 5.809, "c": 9.96}, "sites": [["Sr", "2b", 0, 0, 0], ["Y", "2c", "1/3", "2/3", 0.25], ["Np", "2d", "2/3", "1/3", 0.25], ["O", "12i", 0.0309, 0.3825, 0.6425]], "relaxed_in": "r²SCAN", "before_relaxation": {"source": "a calculated one from the Alexandria database", "space_group": "P-31c", "cell": {"a": 5.844, "c": 10.149}, "sites": [["Sr", "2b", 0, 0, 0], ["Y", "2c", "1/3", "2/3", 0.25], ["Np", "2d", "2/3", "1/3", 0.25], ["O", "12i", 0.0311, 0.3825, 0.643]]}}, "notes_on_the_results": {"notes": ["Through its 6 O, Sr shares corners with 6 Y and 6 Np. Through its 6 O, Y shares edges with 3 Np, and corners with 6 Sr. Through its 6 O, Np shares edges with 3 Y, and corners with 6 Sr.", "The formation energy is relative to fcc Sr (ferromagnetic in r²SCAN, unlike the real metal; the moments lower that metal by about 8 meV per Sr atom), hcp Y (ferromagnetic in r²SCAN, unlike the real metal; the moments lower that metal by about 40 meV per Y atom), α-Np and O₂ molecules.", "No moments survive from a start with parallel spins.", "The band gap is indirect, from a point near k = (0.32, 0.32, 0.15) to Γ. The least direct gap lies at a point near k = (0.32, 0.32, 0.18). Here k is in the reciprocal axes of the conventional cell."]}, "run_times": {"relaxation_and_ground_state": ["The learned potential PET-OMat, first guess at the structure, which DFT may not use (18 atoms): 11 s on 4 vCPUs (AMD EPYC).", "r²SCAN single point, 3 runs (18 atoms): from 5 s (32 k-points) to 29 s (48 k-points, spin-polarised) on 4 vCPUs (AMD EPYC), summing to 43 s.", "r²SCAN single point (18 atoms, 48 k-points, spin-polarised): 25 s on 16 vCPUs (AMD EPYC).", "r²SCAN relaxation (18 atoms, 48 k-points, 5 steps): 36 s on 4 vCPUs (Intel Xeon).", "r²SCAN single point with band energies (18 atoms, 48 k-points, bands at 51 k-points): 14 s on 16 vCPUs (Intel Xeon).", "r²SCAN single point with band energies, 2 runs (18 atoms, 48 k-points, bands at 24 k-points): 10 to 25 s each on 4 vCPUs.", "r²SCAN+SOC single point with band energies, 2 runs (18 atoms, 32 k-points): 27 s (bands at 11 k-points) and 3.1 min (with a search for the band edges over many further k-points) on 16 vCPUs.", "Together these used 76 vCPU-minutes."]}}